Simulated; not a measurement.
{"formula": "Na6SbF12", "space_group": "R-3", "property": "magnetocrystalline anisotropy and orbital moments", "method": {"name": "r²SCAN with spin–orbit coupling, by second variation with a local stand-in for r²SCAN's exchange–correlation kernel in the spins' response", "program": "dft", "known_error": "On 20 ferromagnetic metals in our tests, given their measured structures and orders, it had the measured easy direction for 15 and the anisotropy constant within a factor of two for 10, but another order can reverse its sign."}, "notes": ["These values belong to the calculated collinear order, which may well not be the real one, and another order would have others.", "The finest k-mesh has 1,280 points, with 152 empty bands and a smearing of 0.1 eV.", "An element's sites are numbered as they come in the structure.", "The remaining notes are on the crystal's structure and ground state.", "r²SCAN can give a metal moments that are too large, or that the real one lacks, and can choose the wrong order."], "caution": "The crystal's structure or ground state is in some doubt; see the notes after the results.", "values": {"anisotropy_constant_MJ_per_m3": null}, "structure": {"cell": {"a": 10.016, "c": 9.413}, "sites": [["Na", "18f", 0.0195, 0.2336, 0.6317], ["Sb", "3a", 0, 0, 0], ["F", "18f", 0.0162, 0.2228, 0.393], ["F", "18f", 0.0196, 0.1647, 0.8855]], "relaxed_in": "r²SCAN", "starting_structure": "a calculated one from the Alexandria database"}, "ground_state": {"method": "r²SCAN", "program": "dft", "energy_above_hull_meV_per_atom": 70, "magnetic_order": "ferromagnetic", "kind_of_order_is_decided_in_this_method": false}, "notes_on_the_results": {"notes": ["None of the figures below is given as a value, since it is an oxide or a halide that comes out as a metal, which is often false and then spoils the anisotropy.", "Spin–orbit coupling is added to the collinear state by second variation. In r²SCAN the spin moments within atomic spheres are F1 0.17 μB.", "The spins come out lying in the plane at right angles to c. Along c they cost 0.0160 meV per magnetic atom more, so K = −0.056 MJ/m³, to within about 0.097 from the k-points and their smearing.", "Orbital moments within atomic spheres, in second variation, with the spins along c and then along a, and positive where parallel to the atom's spin: F1 0.007 and 0.009 μB.", "The remaining notes are on the crystal's structure and ground state.", "The ground state's Fermi level lies less than 0.1 eV below a gap of about 4.3 eV, with 1 hole between them for every 19 atoms. The crystal's carriers and moments are those of holes in its anions' p bands. A functional without exact exchange spreads such holes too far, and so can a hybrid on the same symmetric structure. A real crystal would probably trap them, on single anions or in bonds between two, and not be a magnetic metal."]}, "run_times": {"this_property": ["r²SCAN single point with force-theorem magnetic anisotropy, 2 runs (19 atoms, 160 k-points, spin-polarised): 58 s and 3.1 min (1,280-point k-mesh for the non-self-consistent bands) on 16 vCPUs (Intel Xeon).", "pymatgen, Ewald sums of magnetic dipoles: 1 s on 4 vCPUs (AMD EPYC).", "Together these used 65 vCPU-minutes."]}}